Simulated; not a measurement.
{"formula": "NbBO4", "space_group": "I4_1/amd", "property": "band gap under pressure", "method": {"name": "r²SCAN, from cells of slightly less and more volume with the shape and atoms relaxed, at 0 K", "program": "dft", "known_error": "In our tests of r²SCAN on nine mostly stiff crystals without moments, the gap's dE/d ln V was on average 1.0 eV from the measured one and its dE/dP 7 meV per GPa, though a soft crystal's error per GPa can be many times that."}, "notes": ["The remaining notes are on the crystal's structure and ground state.", "In a wide-gap oxide of Ti, V, Nb, Ta, Mo or W, the gap in r²SCAN is typically 0 to 15% below the measured edge of absorption, by our tests."], "values": {"gap_slope_with_pressure_meV_per_GPa": 23.4, "gap_slope_with_log_volume_eV": -6.4, "least_direct_gap_slope_with_log_volume_eV": -6.05, "hydrostatic_bulk_modulus_GPa": 273}, "structure": {"origin_choice": 2, "cell": {"a": 6.238, "c": 5.474}, "sites": [["Nb", "4a", 0, 0.75, 0.125], ["B", "4b", 0, 0.25, 0.375], ["O", "16h", 0, 0.0719, 0.2]], "relaxed_in": "r²SCAN", "starting_structure": "a measured one from the Crystallography Open Database"}, "ground_state": {"method": "r²SCAN", "program": "dft", "energy_above_hull_meV_per_atom": 0, "band_gap_eV": 3.11, "magnetic_order": "none"}, "notes_on_the_results": {"notes": ["With 2% less and more volume (steps of 0.02 in ln V), and the shape and atoms relaxed, the pressure changes by +5.75 and −5.18 GPa, which is a bulk modulus of 273 GPa. Each 1% of volume changes a by 0.41% and c by 0.17%.", "The r²SCAN gap changes by +129 meV when squeezed and by −127 meV when stretched, so dE/d ln V is −6.40 eV and dE/dP is 23.4 meV per GPa.", "The least direct gap changes by +123 meV when squeezed and by −119 meV when stretched, so its dE/d ln V is −6.05 eV and its dE/dP is 22.1 meV per GPa."]}, "run_times": {"this_property": ["r²SCAN relaxation in a fixed cell, 5 runs (12 atoms, 7×7×7 k-mesh): from 4 s (1 step) to 9 s (3 steps) on 16 vCPUs (AMD EPYC), summing to 31 s.", "r²SCAN single point with band energies, 3 runs (12 atoms, 5×5×5 k-mesh): from 5 s to 5 s (both of those: bands at 39 k-points) on 4 vCPUs (AMD EPYC), summing to 15 s.", "Together these used 9.3 vCPU-minutes."]}}